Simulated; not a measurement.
{"property": "migration barrier of a dopant or an impurity", "host": "TiSi2", "host_structure": "C54", "guest": "Zn", "defect": "Zn on a site of Ti, paired with a vacancy of Ti", "definition": "The highest point of the lowest path that was found on which the guest can travel without end in at least one direction, counted from the defect's lowest form (a form is a relaxed local minimum). As for diffusion in equilibrium, the path needn't pass through that form, though a guest that starts there has to get out of it first. Only paths on which the vacancy stays within 4.9 Å of the guest's site count, so the path has any way that the vacancy needs round the guest as well as their exchange. At most one host atom may be on a site of another element, and it has to stay near the guest. It leaves out the energy to form the vacancy.", "method": "Plane-wave PAW DFT in our DFT code, on the host's r²SCAN lattice, with the supercell fixed and all atoms free. Forms were relaxed from many starts and joined by climbing-image elastic bands, in r²SCAN at 420 eV, in 96 sites with 2×2×2 k-points. In all it took 63 relaxations and 95 bands in r²SCAN. r²SCAN's barrier is from single points on the deciding structures, at 520 eV with 4×4×4 k-points. It has no spin polarisation. There is no zero-point, thermal, spin–orbit or added dispersion term.", "known_errors": "r²SCAN missed 10 measured activation energies of solutes in Cu and Al by 0.23 eV on average (at worst 0.56 too low). No other host was checked. The search can miss a lower form or path. A second one, with other random starts and twice the effort, moved 3 of 97 barriers by over 0.1 eV. VASP, on the same structures, came within 0.02 eV of 18 r²SCAN barriers of closed-shell defects in hosts with a gap, on average, and 0.11 at worst.", "migration_barrier_eV": {"r2SCAN": 3.77}, "r2SCAN_barrier_is_for_travel": "along [1 0 -1]", "highest_hop_in_which_the_guest_moves": {"top_over_the_lowest_form_eV": {"r2SCAN": 2.74}, "top_over_its_own_lower_end_in_r2SCAN_as_relaxed_eV": 2.51}, "directions": {"about": "These are r²SCAN's as relaxed, and those by extent count from form A. Directions and planes are in the conventional cell, and stand for their equivalents, which together may span more dimensions than one path does. All but the lowest had a lighter search, and so are upper bounds.", "r2SCAN_barriers_by_extent_of_travel_eV": {"along [1 0 -1]": 3.73, "in all three dimensions": 4.07}}, "path": {"about": "Structures and energies here are r²SCAN's as relaxed, before the final single points, and energies count from form A. A letter stands for all of a form's copies by symmetry, and a hop may be taken either way. Up to five of the lowest forms are listed, with those on the path. Other atoms than those named may lie well off their sites.", "forms": {"A": {"r2SCAN_energy_eV": 0.0, "is": "Zn on a site of Ti, with a site of Ti empty 3.2 Å from its own. Nearest to the guest are 4 Si at 2.58 to 2.62 Å, 6 Si at 2.83 to 2.90 Å and 3 Ti at 3.14 to 3.21 Å."}, "B": {"r2SCAN_energy_eV": 0.18, "is": "Zn on a site of Ti, with a site of Ti empty 4.9 Å from its own. Nearest to the guest are 10 Si at 2.59 to 2.96 Å and 3 Ti at 3.12 to 3.17 Å."}, "C": {"r2SCAN_energy_eV": 0.21, "is": "Zn on a site of Ti, with a site of Ti empty 4.7 Å from its own. Nearest to the guest are 10 Si at 2.58 to 3.00 Å and 4 Ti at 3.17 to 3.21 Å."}, "D": {"r2SCAN_energy_eV": 0.25, "is": "Zn on a site of Ti, with a site of Ti empty 4.8 Å from its own. Nearest to the guest are 4 Si at 2.58 to 2.62 Å, 6 Si at 2.84 to 2.99 Å and 3 Ti at 3.14 to 3.21 Å."}, "E": {"r2SCAN_energy_eV": 0.31, "is": "Zn on a site of Ti, with a site of Ti empty 4.8 Å from its own. Nearest to the guest are 4 Si at 2.61 to 2.62 Å, 6 Si at 2.87 to 2.92 Å and 4 Ti at 3.17 to 3.19 Å."}}, "hops": [{"hop": 1, "between": ["C", "B"], "largest_moves": "Ti by 3.3 Å", "r2SCAN_energies_along_it_eV": [0.21, 0.4, 1.57, 2.57, 3.47, 3.73, 3.25, 1.64, 0.39, 0.18], "is_the_highest": true}, {"hop": 2, "between": ["C", "C"], "largest_moves": "Zn by 4.7 Å", "r2SCAN_energies_along_it_eV": [0.21, 0.78, 1.45, 2.08, 2.45, 2.62, 2.11, 1.4, 0.77, 0.21]}, {"hop": 3, "between": ["B", "B"], "largest_moves": "Zn by 4.7 Å", "r2SCAN_energies_along_it_eV": [0.18, 1.18, 2.21, 2.69, 2.64, 2.53, 2.41, 1.77, 0.56, 0.18]}], "a_sequence_of_hops_that_repeats": [1, 2, 1, 3], "at_the_highest_saddle": "Nearest to the guest are 7 Si at 2.34 to 2.84 Å and 1 Ti at 2.72 Å.", "r2SCAN_top_of_the_lowest_path_found_that_passes_through_A_as_relaxed_eV": 4.07}, "r2SCAN_as_relaxed_by_sites_in_the_supercell_eV": {"96": 3.73}, "structures": {"about": "The cells are the host's r²SCAN ones. The atoms are those within 4.5 Å of the guest, in Å from it, as r²SCAN relaxed them. The saddle needn't lie beside the lowest form.", "space_group": "Fddd (70)", "conventional_cell_ang": [[4.78, 0.0, 0.0], [0.0, 8.231, 0.0], [0.0, 0.0, 8.519]], "supercell_ang": [[0.0, 8.231, -8.519], [0.0, -8.231, -8.519], [-9.56, 8.231, 0.0]], "lowest_form": ["Zn 0.00 0.00 0.00", "Si 1.20 0.72 2.17", "Si 1.25 -0.79 -2.14", "Si -1.21 -0.82 2.17", "Si -1.23 0.81 -2.17", "Si -2.48 1.36 0.05", "Si 2.48 1.39 -0.01", "Si -2.41 -1.55 -0.08", "Si 2.49 -1.45 0.06", "Si 0.01 2.89 0.02", "Si -0.09 -2.90 -0.03", "Ti 1.17 2.01 -2.11", "Ti -1.18 2.05 2.16", "Ti 1.17 -2.10 2.12", "Si -1.20 3.35 -2.11", "Si 1.21 3.35 2.13", "Si 1.18 -3.40 -2.13", "Si 3.58 0.66 -2.14", "Si -1.20 -3.43 2.16", "Si -3.57 -0.74 -2.14", "Si -3.58 0.67 2.16", "Si 3.60 -0.74 2.17", "Si -0.09 -1.45 -4.16", "Si 0.01 1.27 -4.27", "Si 0.00 1.28 4.28", "Si 0.01 -1.36 4.29"], "highest_saddle": ["Zn 0.00 0.00 0.00", "Si -1.13 0.52 -1.99", "Si 0.99 1.08 1.85", "Si -1.55 -0.63 1.77", "Si 2.20 -1.26 -0.39", "Ti 0.88 -1.94 1.70", "Si 2.21 1.57 -0.47", "Si 0.90 -0.62 -2.61", "Si -0.27 -2.79 -0.44", "Si -2.78 -1.22 -0.51", "Si -0.28 3.09 -0.43", "Ti -1.47 2.21 1.66", "Si -2.88 1.66 -0.57", "Ti 0.84 2.21 -2.58", "Ti -1.50 -1.94 -2.59", "Si 3.31 -0.53 1.70", "Si -1.51 -3.22 1.66", "Si -0.27 -1.16 3.84", "Si 0.92 3.59 1.68", "Si -0.33 1.50 3.86", "Si 0.92 -3.23 -2.58", "Si 3.30 0.87 -2.59", "Si -3.87 0.91 1.67", "Ti 3.32 2.21 1.69", "Ti 2.14 0.18 3.85"]}, "warnings_in_any_run_including_those_set_aside": {"cutoff_below_recommended": "The cutoff of 420 eV is below the recommended 500 eV.", "neb_end_point": "The last end point is at least 1.137 eV higher than another geometry on the same side of the energy maximum, so the barrier from this end point is underestimated.", "neb_electronic_states": "The barrier may be based on energies from two different electronic states.", "barrier_in_doubt": "The path is highest at an end point, so it has no barrier, to the accuracy of force_tolerance."}, "run_times": ["a stretch of the search, which is many r²SCAN relaxations and elastic bands, in our DFT code, 7 runs (95 atoms): 5,692 to 6,903 s each on 16 vCPUs (AMD EPYC).", "r²SCAN single point, at the higher cutoff and on the finer mesh, in our DFT code, 5 runs (95 atoms): 127 to 167 s each on 16 vCPUs (AMD EPYC)."]}